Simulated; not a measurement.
{"formula": "PbMg6O8", "space_group": "Fm-3m", "property": "relaxed structure and formation energy", "method": {"name": "r²SCAN", "program": "our DFT code", "known_error": "On oxides and halides in our tests, it missed measured formation enthalpies by 0.07 eV per atom and volumes by 1% on average. Its competing phases and elements may have used any of our builds. Put on one zero, their energies agreed within 0.13 meV per atom in nine of ten, but about one magnetic run in fifty ended in another state."}, "notes": ["The values with spin–orbit coupling rest on a further run, with no atom moved. All the others leave it out. In our tests on six compounds, our DFT code and VASP differed by 0.01 eV per atom on average in the coupling's effect on the formation energy.", "The hull is built from a list of measured and predicted phases of these elements, in the same method. Most of those were relaxed by a learned potential and then loosely by DFT, which in a few left the potential's cell as it was.", "Without spin–orbit coupling, which lowers free atoms of Tl, Pb, Bi and Po, the cohesive energy is too high.", "A label such as O1 counts that element's sites, in the structure's order.", "The formation energy is relative to fcc Pb, hcp Mg and O₂ molecules.", "Our list of phases has no other structure of this formula, so none was compared.", "The gap in r²SCAN is typically 20 to 30% too narrow, by our tests."], "values": {"formation_energy_eV_per_atom": -2.459, "energy_above_hull_meV_per_atom": 121, "cohesive_energy_eV_per_atom": 4.85, "band_gap_eV": 2.92, "gap_is_direct": true, "least_direct_gap_eV": 2.92, "density_g_per_cm3": 5.0, "volume_Å3_per_atom": 10.66, "magnetic_order": "none", "formation_energy_with_spin_orbit_eV_per_atom": -2.445, "band_gap_with_spin_orbit_eV": 2.92, "least_direct_gap_with_spin_orbit_eV": 2.92, "dimensions_of_bonding": 3, "is_polar": false, "nearest_neighbours_Å": {"Pb–O": 2.13, "Mg–O": 2.15}, "neighbours": {"Mg": "6 O at 2.15 Å [MgO₆ octahedron]", "Pb": "6 O at 2.13 Å [PbO₆ octahedron]", "O1": "6 Mg at 2.15 Å", "O2": "1 Pb at 2.13 Å and 4 Mg at 2.15 Å"}, "shortest_distances_of_other_pairs_Å": {"Mg–Mg": 3.05, "Mg–Pb": 3.05}, "lowest_mixture_of_other_formulas": [{"formula": "MgO", "space_group": "Fm-3m", "share_of_atoms": 0.533, "formation_energy_eV_per_atom": -2.973, "structure_is_from": "the Materials Project"}, {"formula": "PbMg2O4", "space_group": "Fd-3m", "share_of_atoms": 0.467, "formation_energy_eV_per_atom": -2.13, "structure_is_by_analogy": true}], "energy_above_that_mixture_meV_per_atom": 121}, "structure": {"cell": {"a": 8.615}, "sites": [["Mg", "24d", 0, 0.25, 0.25], ["Pb", "4a", 0, 0, 0], ["O", "8c", 0.25, 0.25, 0.25], ["O", "24e", 0.247, 0, 0]], "relaxed_in": "r²SCAN", "before_relaxation": {"source": "a guess, made by putting other elements into a known structure and scaling its cell", "space_group": "Fm-3m", "cell": {"a": 8.678}, "sites": [["Mg", "24d", 0, 0.25, 0.25], ["Pb", "4a", 0, 0, 0], ["O", "8c", 0.25, 0.25, 0.25], ["O", "24e", 0.228, 0, 0]]}}, "notes_on_the_results": {"notes": ["DFT reaches this structure both by itself and after a learned potential has taken the relaxation's first steps. No distortion of lower symmetry was looked for, except any that an order of spins or orbitals brings, so the crystal may be unstable against one.", "Through its 6 O, Mg shares edges with 8 Mg and 2 Pb, and corners with 6 Mg (Mg–O–Mg 179 to 180°). Through its 6 O, Pb shares edges with 12 Mg.", "No moments survive from a start with parallel spins.", "The band gap is direct, at Γ. The valence bands are as high at X, to within 0.01 eV."]}, "run_times": {"relaxation_and_ground_state": ["The learned potential PET-MAD, first guess at the structure, which DFT may not use (15 atoms): 13 s on 4 vCPUs (Intel Xeon).", "Our DFT code, r²SCAN single point, 4 runs (15 atoms): from 5 s (4×4×4 k-mesh) to 10 s (4×4×4 k-mesh, spin-polarised) on 4 vCPUs (Intel Xeon), summing to 30 s.", "Our DFT code, r²SCAN relaxation, 2 runs (15 atoms, 4×4×4 k-mesh): 9 s (5 steps) and 13 s (6 steps) on 4 vCPUs (Intel Xeon).", "Our DFT code, r²SCAN single point with band energies, 2 runs (15 atoms, 4×4×4 k-mesh): 6 s (bands at 32 k-points) and 6 s (bands at 11 k-points) on 4 vCPUs (Intel Xeon).", "Our DFT code, r²SCAN+SOC single point with band energies (15 atoms, 4×4×4 k-mesh, bands at 7 k-points): 13 s on 4 vCPUs (Intel Xeon).", "Together these used 6.0 vCPU-minutes."]}}